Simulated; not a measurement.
{"formula": "NbMn4In", "space_group": "F-43m", "property": "optical response and colour of a metal", "method": {"name": "r²SCAN", "program": "dft", "known_error": "In our tests on 21 metals, its reflectance near 633 nm missed the measured one by 4 percentage points in the median, but by 19 to 28 in copper, TiN and AuAl₂, and in an earlier test by 38 in VN."}, "notes": ["The spectrum is that of independent particles, without local fields or spin–orbit coupling. The free electrons' damping isn't calculated, but taken as 0.1 eV. The transitions between bands are smeared by 0.1 eV, and their lifetimes, which would smooth peaks and dips, are left out.", "A reflectance is a flat surface's at normal incidence, and the colour is that of its mirror reflection in daylight. They and ε are means over polarisations. The film is free-standing and has that mean ε, and the sunlight is AM1.5G. The sphere is far smaller than the wavelength, and a value for a range is a mean over photon energy.", "These are the figures of the magnetic order that is given, and can change much with that order. The plasma energy and colour can be far off if the moments are false. Its magnetic order, with its orbitals, has less symmetry than the structure, and so adds to any difference between polarisations. Domains, or warmth, would average that part out.", "The lowest plasmon is taken as the first energy at which ε₁ rises through zero with an ε₂ under 2, or under 5 if that zero is sharp. The strongest peak of energy loss can lie far higher. Over 8 eV ε₁ often grazes zero, so the plasmon can be many eV wide, and another zero could have counted. Its energy hasn't been tested against measurement.", "The remaining notes are on the crystal's structure and ground state.", "r²SCAN can give a metal moments that are too large, or that the real one lacks, and can choose the wrong order."], "caution": "The crystal's structure or ground state is in some doubt; see the notes after the results.", "structure": {"cell": {"a": 7.077}, "sites": [["Nb", "4a", 0, 0, 0], ["Mn", "16e", 0.6244, 0.6244, 0.6244], ["In", "4c", 0.25, 0.25, 0.25]], "relaxed_in": "r²SCAN", "starting_structure": "a calculated one from the Alexandria database"}, "values": {"unscreened_plasma_energy_of_free_electrons_eV": 2.26, "polarisation_of_plasmon_and_onset": "in the direction in which the crystal conducts best", "lowest_plasmon_eV": 16.17, "interband_onset_eV": null, "reflectance_percent": {"450 nm": 54, "550 nm": 61, "633 nm": 64, "650 nm": 64}, "permittivity_at_633_nm": {"ε1": -5.5, "ε2": 31}, "interband_ε2": {"0.5 eV": 95, "0.75 eV": 57, "1 eV": 45, "1.25 eV": 37, "1.5 eV": 37, "2 eV": 30, "3 eV": 17, "5 eV": 9.0}, "plasmonic_quality_−ε1/ε2_at_633_nm": 0.18, "colour_CIELAB": {"L*": 82, "a*": 1, "b*": 6, "C*": 6}, "sunlight_absorbed_by_an_opaque_piece_percent": 38, "daylight_through_a_10_nm_film_percent": 18, "width_of_hyperbolic_range_eV": null, "absorption_of_a_small_sphere_in_water_um2_per_um3": {"400 to 700 nm": 13, "700 to 1350 nm": 3.6}, "mean_interband_ε2_from_800_to_2500_nm": 50}, "ground_state": {"method": "r²SCAN", "program": "dft", "energy_above_hull_meV_per_atom": 91, "magnetic_order": "antiferromagnetic"}, "notes_on_the_results": {"notes": ["The free electrons' plasma energy is 2.26 eV (2.5 along a, 2.5 along b and 1.7 along c). The plasmon is given for light polarised in the direction in which the crystal conducts best. That polarisation's ε₁ first rises through zero at 0.28 eV, but with an ε₂ of 168 that is too damped to count as a plasmon. The lowest zero that is sharp, or has little loss, is the plasmon at 16.17 eV.", "For light polarised in the direction in which the crystal conducts best, the ε₂ of the transitions between bands is already over 1 at 0.3 eV, the lowest energy that is looked at, so no onset is given. A clear window, in which it stays under 1 just above the plasmon, is looked for only where the plasmon lies under 5 eV.", "The absorption of a small sphere of it in water has no strong, clear peak between 0.5 and 5 eV, but rises to 60 μm² per μm³ by 5 eV. The sphere's plasmon needs ε₁ near −3.5 and a small ε₂.", "From 0.49 eV to 0.92 eV, ε₁ is negative for one polarisation and positive for another, and that is the widest of several such stretches. But to count as hyperbolic it has to be larger in size than ε₂ in both, and no such range is 0.05 eV wide. Within that stretch it comes nearest at 0.64 eV, where ε is −12 + 77i along a and 19 + 56i along c.", "The order of its spins splits polarisations that the structure makes alike, so its contrast between polarisations and any hyperbolic range may owe something to that order, and aren't given as values.", "The remaining notes are on the crystal's structure and ground state.", "In its magnetic order, a distortion shifts atoms by up to 0.03 Å, which is averaged out in the structure that is given."]}, "run_times": {"this_property": ["r²SCAN single point with independent-particle optics (12 atoms, 490 k-points, 245-point k-mesh for the optics, 192 bands, k·p interpolation between the k-points, spin-polarised): 72 s on 16 vCPUs (AMD EPYC)."]}}